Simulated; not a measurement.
{"formula": "Nd2TiO5", "space_group": "Pnma", "property": "refractive index and optical absorption", "method": {"name": "r²SCAN by independent particles, moved to HSE06's gap, without excitons, local fields, phonons or spin–orbit coupling", "program": "our DFT code"}, "notes": ["The 4f electrons of Nd are held in the core, so every transition from or to them is missing, and the real crystal can absorb light below these onsets.", "The onsets share the error of HSE06's gap. In our tests on 35 oxides of early transition metals to which it gave over 4 eV, HSE06's gap was always wider than the measured one, mostly an edge of absorption, by 1.0 eV on average.", "The remaining notes are on the crystal's structure and ground state.", "Nd is calculated as trivalent, with its 4f electrons held in the core, so their moment and levels are left out. Its PAW file is pslibrary's, regenerated with an added f projector that was set by agreement with VASP.", "The gap in r²SCAN is usually too narrow, but the 4f levels that are left out, above all Pr's and Tb's, can really lie inside a wide gap, and make the real one narrower still."], "values": {"refractive_index_at_long_wavelengths": 1.99, "electronic_permittivity": 3.95, "refractive_index_at_589_nm": 2.03, "refractive_index_at_589_nm_by_polarisation": {"along a": 2.03, "along b": 2.02, "along c": 2.03}, "birefringence_at_long_wavelengths": 0.017, "birefringence_at_589_nm": 0.017, "abbe_number": 36, "onset_of_direct_absorption_at_1_per_μm_eV": 5.3, "onset_above_band_gap_eV": 0.13, "onset_of_direct_absorption_at_10_per_μm_eV": 5.51, "direct_absorption_at_589_nm_per_μm": 0, "efficiency_of_an_ideal_solar_cell_0.5_μm_thick_by_direct_absorption_percent": 0.0}, "structure": {"cell": {"a": 10.756, "b": 3.841, "c": 11.484}, "sites": [["Nd", "4c", 0.1056, 0.25, 0.2198], ["Nd", "4c", 0.1379, 0.25, 0.556], ["Ti", "4c", 0.1828, 0.25, 0.8757], ["O", "4c", 0.0223, 0.25, 0.841], ["O", "4c", 0.223, 0.25, 0.0355], ["O", "4c", 0.2644, 0.25, 0.3784], ["O", "4c", 0.2667, 0.25, 0.7299], ["O", "4c", 0.4913, 0.25, 0.1039]], "relaxed_in": "r²SCAN", "starting_structure": "a measured one from the Crystallography Open Database"}, "ground_state": {"method": "r²SCAN", "program": "our DFT code", "energy_above_hull_meV_per_atom": 0, "magnetic_order_without_4f_moments": "none"}, "notes_on_the_results": {"notes": ["Every transition is moved up by 1.27 eV, which makes the least direct gap 5.27 eV, as in HSE06. The band gap in HSE06 is 5.18 eV, and without phonons nothing is absorbed between the two.", "The transition across r²SCAN's least direct gap, at Γ, is weak: its Kane energy 2|p|²/m is 0.73 eV, as a mean over polarisations (0.00 along a, 0.00 along b and 2.2 along c). That is summed over the 2 transitions within about 0.03 eV of the lowest. The first transition at that point whose mean Kane energy is 1 eV or more lies 0.31 eV higher.", "Some polarisation reaches 1 per μm at 5.28 eV, and at 5.51 eV all of them do, a spread of 0.23 eV. By axis, it is first reached at 5.51 eV along a, 5.40 eV along b and 5.28 eV along c.", "Up to 12 eV, the mean ε₂, smoothed, has peaks of 2.2 at 5.7 eV, 5.8 at 8.1 eV and 5.9 at 9.3 eV."], "on_the_method": {"known_error": "We have no test with 4f electrons held in the core, and in our tests on 54 other crystals with direct gaps over 1.2 eV, it missed the refractive index measured below the gap by 3% on average."}}, "run_times": {"this_property": ["Our DFT code, HSE06 single point with band energies (32 atoms, 12 k-points, bands at 7 k-points): 6.0 min on 16 vCPUs (AMD EPYC).", "Our DFT code, r²SCAN single point with independent-particle optics, 2 runs (32 atoms, 40 k-points): 60 s (1 k-point for the optics, 117 empty bands) and 14 min (160 empty bands) on 4 vCPUs (AMD EPYC).", "Together these used 2.6 vCPU-hours."]}}